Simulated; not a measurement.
{"formula": "LaZn2AlGe", "space_group": "P4/nmm", "property": "orbital make-up of the electronic states", "method": {"name": "r²SCAN, with Löwdin's projections of the states", "program": "our DFT code", "known_error": "In our tests on 61 crystals, our DFT code and VASP agreed within 0.05 eV on a centre and 1 point on a share nine times in ten, but another choice of orbitals often changes a share by 10 to 60% of itself, and typically moves a centre by 0.1 eV, or by 0.3 for an early metal's d and 0.7 for a metal's p."}, "notes": ["Our DFT code projects the states on free atoms' orbitals, made orthogonal by Löwdin's method, and our own script averages over energy, so counts and shares are approximate.", "A shell's centre is the mean energy of the middle 80% of its filled states, over all its element's atoms, and its marks are the means around their 10% and 90% points. Its count includes its share of the bonds, so a formally empty shell has one too.", "In our tests against measurement (in arXiv:1505.05245 and arXiv:2007.11150), r²SCAN put the d states of Zn and Cd 1.6 to 3.2 eV too high.", "Densities of states are of both spins, and are converged to about 5%, except beside narrow peaks and in dips. Those at the Fermi level are averaged over about 0.1 eV, so beside a steep edge they take in its tail.", "The rest of the states lies in shells that aren't named, such as most elements' outer s, or in no orbital, as between the atoms. Most metals' empty p shells aren't projected on, so their neighbours' counts and shares take in part of that weight.", "The d shell of La is wide enough to take in part of the neighbours' states, so its weight in the filled states and at the Fermi level can be too high.", "The f shell of La is empty in the free atom, so its count is mixed in from other states, and its weight in the filled states and at the Fermi level depends much on the projection."], "values": {"filled_shells": {"La 5d": {"electrons_per_atom": 2.4, "centre_eV": -2.85, "lower_mark_eV": -7.8, "upper_mark_eV": -0.7}, "La 4f": {"electrons_per_atom": 0.2, "centre_eV": -1.91, "lower_mark_eV": -5.5, "upper_mark_eV": -0.3}, "Zn 3d": {"electrons_per_atom": 9.9, "centre_eV": -8.12, "lower_mark_eV": -8.4, "upper_mark_eV": -7.8}, "Al 3p": {"electrons_per_atom": 2.6, "centre_eV": -3.34, "lower_mark_eV": -7.6, "upper_mark_eV": -1.1}, "Ge 4s": {"electrons_per_atom": 1.5, "centre_eV": -9.31, "lower_mark_eV": -10.8, "upper_mark_eV": -4.5}, "Ge 4p": {"electrons_per_atom": 3.6, "centre_eV": -3.31, "lower_mark_eV": -6.5, "upper_mark_eV": -1.3}}, "states_at_the_fermi_level_per_eV_per_atom": 0.22, "mean_states_per_eV_per_atom_in_ranges_from_the_fermi_level": {"−1.5 to 0 eV": 0.26, "−0.3 to 0 eV": 0.2, "0 to 0.3 eV": 0.33, "0 to 1.5 eV": 0.54}, "shares_at_the_fermi_level_percent": {"La 5d": 39, "Al 3p": 15, "La 4f": 9, "Ge 4p": 9, "Ge 4s": 2, "Zn 3d": 1, "the rest": 25}, "states_at_the_fermi_level_per_eV_per_atom_of_its_element": {"La 5d": 0.42, "La 4f": 0.099, "Zn 3d": 0.007, "Al 3p": 0.16, "Ge 4s": 0.019, "Ge 4p": 0.098}}, "structure": {"origin_choice": 2, "cell": {"a": 4.278, "c": 10.698}, "sites": [["La", "2c", 0.25, 0.25, 0.2474], ["Zn", "2a", 0.75, 0.25, 0], ["Zn", "2c", 0.25, 0.25, 0.6331], ["Al", "2b", 0.75, 0.25, 0.5], ["Ge", "2c", 0.25, 0.25, 0.8649]], "relaxed_in": "r²SCAN", "starting_structure": "a guess, made by putting other elements into another crystal's structure, and relaxing or resizing it with learned potentials"}, "ground_state": {"method": "r²SCAN", "program": "our DFT code", "energy_above_hull_meV_per_atom": 0, "magnetic_order": "none"}, "notes_on_the_results": {"notes": ["Energies are from the Fermi level, and states are counted down to −12 eV, or −17 for La 5d, Zn 3d, Al 3p, Ge 4s and Ge 4p. A shell may have gaps between its marks, so its centre is a mean and needn't be a level. Weight in a distant band can pull a mark far out, and the centre too.", "Within 1.5 eV of the Fermi level the density of states, per eV and atom and averaged over about 0.1 eV, is highest (1.13) at the upper end of that range. Within 1.5 eV of the Fermi level it is lowest (0.14) at −0.55 eV."]}, "run_times": {"this_property": ["Our DFT code, r²SCAN single point with density of states (10 atoms, 256 k-points, 1,350-point k-mesh for the density of states): 16 s on 16 vCPUs (AMD EPYC)."]}}